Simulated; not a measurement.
{"formula": "Zr3Rh4Sn", "space_group": "Pm", "property": "Mössbauer parameters", "of": {"nucleus": "119Sn"}, "method": {"name": "r²SCAN", "program": "dft", "known_error": "In our tests its isomer shifts missed 27 measured ones by 0.12 mm/s on average, and its splittings were typically a quarter off, and too large for tin(II)."}, "notes": ["The parameters are for atoms at rest. Velocities are for the γ ray of 23.87 keV. The splitting has the sign of eQVzz, for the excited level's tabulated quadrupole moment Q of −132 mb (Stone, IAEA, INDC(NDS)-0833, 2021).", "The isomer shift is against CaSnO₃ or SnO₂, from the density at the nucleus by a straight line that is fitted to the measured shifts of 27 sites. How well it ranks similar crystals hasn't been tested.", "Spin–orbit coupling is left out, which can move the gradients at and beside Sn. In our tests it moved some heavy elements' by next to nothing, and Bi's in Bi₂Se₃ by over half."], "values": {"sites": {"Sn": {"isomer_shift_mm_per_s": 1.38, "quadrupole_splitting_mm_per_s": 0.2, "Vzz_1e21_V_per_m2": -2.37, "asymmetry": 0.44, "Vzz_axis": "towards a neighbouring Rh"}}}, "structure": {"cell": {"a": 5.351, "b": 4.447, "c": 5.995, "beta": 90.05}, "sites": [["Zr", "1a", 0, 0, 0], ["Zr", "1a", 0.2436, 0, 0.5018], ["Zr", "1b", 0.5137, 0.5, 0.8484], ["Rh", "1a", 0.5238, 0, 0.1173], ["Rh", "1a", 0.7128, 0, 0.6231], ["Rh", "1b", 0.044, 0.5, 0.7167], ["Rh", "1b", 0.1952, 0.5, 0.2148], ["Sn", "1b", 0.7146, 0.5, 0.3467]], "relaxed_in": "r²SCAN", "starting_structure": "a calculated one from the Open Quantum Materials Database"}, "ground_state": {"method": "r²SCAN", "program": "dft", "energy_above_hull_meV_per_atom": 85, "magnetic_order": "none"}, "notes_on_the_results": {"notes": ["By Löwdin's projections, Sn's valence shell holds 1.32 s and 2.93 p electrons, of which the p orbital along the axis of Vzz holds 0.99 electrons, and the two across it 0.97 each on average. These counts move charge from anions to cations, so they compare only between sites with like neighbours, and to about 0.03 electron. In our tests an imbalance of under 0.2 electron followed the gradient poorly. In a few test crystals an s electron was worth about +3.6 mm/s of shift, and a p electron −0.4."]}, "run_times": {"this_property": ["r²SCAN single point with electric field gradients, 2 runs (8 atoms): 34 s (1,296 k-points) and 70 s (2,688 k-points) on 16 vCPUs (AMD EPYC).", "r²SCAN single point (8 atoms, 630 k-points): 20 s on 16 vCPUs (AMD EPYC).", "Together these used 33 vCPU-minutes."]}}